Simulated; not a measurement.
{"formula": "Y6PdGe2", "space_group": "P-62m", "property": "relaxed structure and formation energy", "method": {"name": "r²SCAN", "program": "dft", "known_error": "On alloys and other crystals with few anions or none in our tests, it missed measured formation enthalpies by 0.05 eV per atom and volumes by 1.5% on average. Its competing phases and elements may have used any of our builds. Put on one zero, their energies agreed within 0.13 meV per atom in nine of ten, but about one magnetic run in fifty ended in another state."}, "notes": ["A learned potential took the relaxation's first steps, and DFT finished it. No distortion of lower symmetry was looked for, except any that an order of spins or orbitals brings, so the crystal may be unstable against one.", "The hull is built from a list of measured and predicted phases of these elements, in the same method. Most of those were relaxed by a learned potential and then loosely by DFT, which in a few left the potential's cell as it was.", "In our tests the cohesive energies of 22 transition metals missed by 0.4 eV per atom on average, and a compound carries its elements' errors in proportion.", "The states at the Fermi level are averaged over about 0.1 eV.", "A label such as Y1 counts that element's sites, in the structure's order.", "The formation energy is relative to hcp Y (ferromagnetic in r²SCAN, unlike the real metal; the moments lower that metal by about 40 meV per Y atom), fcc Pd (ferromagnetic in r²SCAN, unlike the real metal; the moments lower that metal by about 10 meV per Pd atom) and diamond Ge.", "Our list of phases has no other structure of this formula, so none was compared.", "r²SCAN can give a metal moments that are too large, or that the real one lacks, and can choose the wrong order."], "values": {"formation_energy_eV_per_atom": -0.694, "energy_above_hull_meV_per_atom": 68, "cohesive_energy_eV_per_atom": 4.76, "band_gap_eV": 0.0, "states_at_fermi_level_per_eV_per_atom": 0.67, "unenhanced_sommerfeld_coefficient_mJ_per_K2_per_mol_of_atoms": 1.57, "density_g_per_cm3": 5.6, "volume_Å3_per_atom": 25.86, "magnetic_order": "ferromagnetic", "kind_of_order_is_decided_in_this_method": true, "net_moment_μB_per_formula_unit": 3.03, "dimensions_of_bonding": 3, "is_polar": false, "nearest_neighbours_Å": {"Y–Pd": 2.94, "Y–Ge": 3.02}, "neighbours": {"Y1": "4 Ge at 3.21 Å, 1 Pd at 3.26 Å and 6 Y (2 at 3.40 and 4 at 3.54 Å)", "Y2": "2 Pd at 2.94 Å, 2 Ge at 3.02 Å and 8 Y (2 at 3.40, 4 at 3.54 and 2 at 3.57 Å)", "Pd": "9 Y (6 at 2.94 and 3 at 3.26 Å) [tricapped trigonal prism]", "Ge": "9 Y (3 at 3.02 and 6 at 3.21 Å)"}, "lowest_mixture_of_other_formulas": [{"formula": "Y5Ge3", "space_group": "P6_3/mcm", "share_of_atoms": 0.593, "formation_energy_eV_per_atom": -0.927, "structure_is_from": "the Materials Project"}, {"formula": "Y3Pd", "space_group": "Pnma", "share_of_atoms": 0.37, "formation_energy_eV_per_atom": -0.481, "structure_is_from": "the Materials Project"}, {"formula": "YPd", "space_group": "Cmcm", "share_of_atoms": 0.037, "formation_energy_eV_per_atom": -0.921, "structure_is_from": "the Materials Project"}], "energy_above_that_mixture_meV_per_atom": 68}, "structure": {"cell": {"a": 8.007, "c": 4.192}, "sites": [["Y", "3f", 0.4074, 0, 0], ["Y", "3g", 0.7424, 0, 0.5], ["Pd", "1a", 0, 0, 0], ["Ge", "2d", "1/3", "2/3", 0.5]], "relaxed_in": "r²SCAN", "before_relaxation": {"source": "a calculated one from the Open Quantum Materials Database", "space_group": "P-62m", "cell": {"a": 7.958, "c": 4.242}, "sites": [["Y", "3f", 0.4073, 0, 0], ["Y", "3g", 0.7414, 0, 0.5], ["Pd", "1a", 0, 0, 0], ["Ge", "2d", "1/3", "2/3", 0.5]]}}, "run_times": {"relaxation_and_ground_state": ["The learned potential PET-MAD, first guess at the structure, which DFT may not use (9 atoms): 14 s on 4 vCPUs (AMD EPYC).", "r²SCAN single point, 9 runs (9 atoms): from 12 s (225 k-points, light settings) to 4.4 min (225 k-points, spin-polarised, light settings) on 4 vCPUs, summing to 8.2 min.", "r²SCAN single point, 3 runs (18 atoms, spin-polarised): from 28 s (5×5×5 k-mesh, light settings) to 75 s (216 k-points) on 16 vCPUs (AMD EPYC), summing to 2.5 min.", "r²SCAN relaxation, 2 runs (spin-polarised, 5 steps): 19 s (9 atoms, 225 k-points) and 66 s (18 atoms, 84 k-points) on 16 vCPUs (AMD EPYC).", "r²SCAN single point with band energies (9 atoms, 432 k-points, bands at 98 k-points, spin-polarised): 26 s on 16 vCPUs (AMD EPYC).", "Together these used 1.7 vCPU-hours."]}}